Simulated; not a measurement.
{"material": "amorphous Ge₀.₆Mg₀.₄O₁.₆ on GaN", "family": "amorphous insulators on GaN and silicon carbide", "design": {"channel": "GaN", "host": "Ge", "guest": "Mg", "share": 0.4, "nitrogen": 0}, "what": "one cell of amorphous Ge₀.₆Mg₀.₄O₁.₆", "formula": "Mg18Ge27O72", "method": "Quenched from the melt with the learned potential PET-MAD, which also gave the vibrations, and relaxed with its cell in r²SCAN (our DFT code). The gap with vibrations is from one snapshot, so its difference from the gap at rest is noisy. A gap is at Γ. It passes over one filled level for every 20 anions, and up to as many empty ones that are spread over fewer than ten atoms. The optical permittivity is from r²SCAN in VASP.", "check_against_measurements": {"summary": "Barriers for holes were compared with 18 photoemission values from three groups, mostly of simple oxides on GaN. A change of insulator within one group's values was 0.63 eV off, against 1.03 eV for predicting no change, but among the metal oxides alone it was hardly better than predicting no change. Barriers for electrons failed the same check (1.6 eV off, no better than no change), and oxynitrides, the interface's own dipole and the other properties are unchecked.", "properties": {"barrier for holes": {"bar": "missed, with an error in a change of 0.63 eV, where 0.5 was allowed and predicting no change gives 1.03", "least_change_taken_as_resolved": "0.65 eV"}}, "failed": {"barrier for electrons": "an error in a change of 1.63 eV, against a bar of 0.50 and 1.60 for predicting no change"}}, "caveats": ["The hybrid's gaps of these glasses can miss those of real films by about 2 eV either way. Silica's is 9.9 eV against a measured 8.9 (Afanas'ev and Stesmans, 2000), and MgO's barriers on GaN are 2.3 eV for holes and 0.1 for electrons, against a measured 1.2 and 2.8 (Supardan and colleagues, 2019)."], "caution": "Some of these results are doubtful; see the notes after them.", "quench_ps": 15.0, "partly_crystallised": false, "density_g_cm3": 3.756, "optical_permittivity_zz": 2.79, "gap_ev": {"r2scan": 3.353, "hse06": 4.519, "dielectric_dependent_pbe0": 6.388, "dielectric_dependent_pbe0_with_vibrations": 6.2}, "cations": {"Ge": {"anions_around": 4.259, "median_bond_angstrom": 1.766}, "Mg": {"anions_around": 4.667, "median_bond_angstrom": 2.03}}, "largest_force_left_ev_angstrom": 0.029, "structure_from_learned_potential": {"lattice_angstrom": [[11.621, 0.0, 0.0], [0.0, 11.621, 0.0], [0.0, 0.0, 11.621]], "sites_fractional": [["O", 0.5821, 0.215, 0.7607], ["Ge", 0.8082, 0.8851, 0.3691], ["O", 0.5503, 0.5772, 0.0182], ["O", 0.8583, 0.5075, 0.3192], ["Ge", 0.2028, 0.8097, 0.031], ["O", 0.2191, 0.4114, 0.7583], ["Ge", 0.4433, 0.9036, 0.9919], ["O", 0.0217, 0.6686, 0.9249], ["O", 0.6472, 0.2798, 0.317], ["Ge", 0.455, 0.299, 0.7333], ["O", 0.4738, 0.3758, 0.6052], ["O", 0.4168, 0.5694, 0.706], ["O", 0.2313, 0.8394, 0.5332], ["O", 0.033, 0.6474, 0.4398], ["O", 0.3161, 0.2091, 0.1804], ["O", 0.2637, 0.2283, 0.9187], ["O", 0.7749, 0.2172, 0.9189], ["O", 0.8909, 0.8629, 0.911], ["Ge", 0.8802, 0.6178, 0.4117], ["Ge", 0.0355, 0.148, 0.6792], ["O", 0.3545, 0.1916, 0.7008], ["O", 0.9736, 0.5529, 0.7335], ["O", 0.7441, 0.9991, 0.4798], ["O", 0.0652, 0.4133, 0.5035], ["O", 0.5975, 0.1663, 0.5071], ["Ge", 0.7749, 0.4165, 0.5325], ["Mg", 0.8417, 0.5265, 0.156], ["O", 0.4243, 0.9437, 0.473], ["Ge", 0.0468, 0.9182, 0.2335], ["Ge", 0.2827, 0.102, 0.8023], ["O", 0.2272, 0.5802, 0.558], ["Mg", 0.3551, 0.1391, 0.0388], ["O", 0.0598, 0.1716, 0.5319], ["Ge", 0.5339, 0.5229, 0.5864], ["Mg", 0.2908, 0.8163, 0.7829], ["O", 0.6766, 0.7323, 0.8739], ["O", 0.9015, 0.8806, 0.2448], ["Ge", 0.2721, 0.5388, 0.6984], ["O", 0.0716, 0.8353, 0.1066], ["Mg", 0.3832, 0.6019, 0.3212], ["O", 0.9731, 0.2662, 0.7414], ["O", 0.1229, 0.8614, 0.3477], ["O", 0.0755, 0.0572, 0.1865], ["Mg", 0.0657, 0.8119, 0.518], ["O", 0.6668, 0.9756, 0.8822], ["Mg", 0.7502, 0.1717, 0.4028], ["O", 0.7901, 0.7347, 0.397], ["Ge", 0.6188, 0.118, 0.6474], ["O", 0.7656, 0.3926, 0.6802], ["Ge", 0.659, 0.2738, 0.1709], ["Ge", 0.4188, 0.9314, 0.621], ["O", 0.3331, 0.4348, 0.0438], ["O", 0.4242, 0.7854, 0.6573], ["O", 0.8396, 0.5535, 0.5446], ["O", 0.7673, 0.1089, 0.6706], ["Mg", 0.3509, 0.7106, 0.5242], ["Ge", 0.2791, 0.3786, 0.9105], ["O", 0.8974, 0.4208, 0.9255], ["O", 0.8773, 0.1305, 0.308], ["O", 0.208, 0.6536, 0.776], ["O", 0.5657, 0.827, 0.075], ["O", 0.7741, 0.3682, 0.1233], ["Ge", 0.0081, 0.2862, 0.4468], ["Mg", 0.3077, 0.3646, 0.2594], ["O", 0.3325, 0.0236, 0.9188], ["O", 0.1349, 0.4457, 0.9508], ["O", 0.0355, 0.7939, 0.6948], ["Mg", 0.6039, 0.9915, 0.1713], ["O", 0.5019, 0.0377, 0.0392], ["O", 0.9204, 0.8969, 0.4905], ["Ge", 0.8567, 0.3052, 0.0072], ["Ge", 0.0524, 0.6716, 0.7754], ["Ge", 0.7561, 0.8685, 0.8432], ["O", 0.4308, 0.8028, 0.8814], ["O", 0.5006, 0.0697, 0.2847], ["O", 0.9955, 0.5871, 0.1266], ["O", 0.6297, 0.5964, 0.6777], ["O", 0.6765, 0.9161, 0.3006], ["O", 0.7712, 0.6714, 0.0868], ["Ge", 0.0997, 0.575, 0.0236], ["Mg", 0.6466, 0.1162, 0.9592], ["Ge", 0.1363, 0.5312, 0.4429], ["Mg", 0.5276, 0.3084, 0.4391], ["O", 0.1318, 0.0891, 0.7802], ["O", 0.7777, 0.8582, 0.6916], ["O", 0.0599, 0.2768, 0.3063], ["Mg", 0.7964, 0.5591, 0.7146], ["O", 0.5479, 0.3256, 0.0772], ["O", 0.6889, 0.1367, 0.1228], ["O", 0.375, 0.264, 0.3856], ["O", 0.6353, 0.4417, 0.4835], ["O", 0.4281, 0.3815, 0.8537], ["O", 0.4455, 0.479, 0.2307], ["O", 0.2238, 0.6592, 0.0489], ["Ge", 0.4774, 0.4613, 0.0856], ["Ge", 0.8352, 0.9686, 0.6037], ["Ge", 0.9843, 0.1735, 0.2174], ["Mg", 0.5746, 0.9943, 0.4153], ["O", 0.5534, 0.9855, 0.6637], ["O", 0.2306, 0.5061, 0.3316], ["O", 0.3042, 0.9743, 0.7063], ["O", 0.3427, 0.7585, 0.3538], ["O", 0.3242, 0.8757, 0.0899], ["O", 0.458, 0.5886, 0.4756], ["O", 0.9588, 0.0162, 0.686], ["Ge", 0.2768, 0.8888, 0.3947], ["Ge", 0.3682, 0.1361, 0.3033], ["O", 0.8539, 0.2982, 0.4738], ["O", 0.9693, 0.2361, 0.0813], ["Ge", 0.6386, 0.7031, 0.0252], ["Mg", 0.0249, 0.4101, 0.8152], ["Mg", 0.922, 0.7529, 0.0466], ["Mg", 0.8042, 0.2544, 0.7613], ["Mg", 0.0295, 0.9204, 0.8151], ["Mg", 0.526, 0.7021, 0.7712], ["O", 0.1668, 0.8538, 0.8924], ["O", 0.2657, 0.0295, 0.3381]]}, "structure_after_r2scan": {"lattice_angstrom": [[11.512, 0.047, 0.04], [0.047, 11.462, 0.078], [0.04, 0.078, 11.897]], "sites_fractional": [["O", 0.5908, 0.2224, 0.7491], ["Ge", 0.8084, 0.8891, 0.3727], ["O", 0.5537, 0.5743, 0.0116], ["O", 0.8588, 0.5165, 0.3149], ["Ge", 0.2041, 0.8085, 0.0295], ["O", 0.2213, 0.4072, 0.7549], ["Ge", 0.4449, 0.9046, 0.9872], ["O", 0.0231, 0.6662, 0.9223], ["O", 0.6446, 0.2789, 0.3167], ["Ge", 0.4569, 0.3005, 0.7302], ["O", 0.468, 0.3763, 0.602], ["O", 0.4165, 0.5704, 0.6992], ["O", 0.2321, 0.8433, 0.5316], ["O", 0.0319, 0.6507, 0.4403], ["O", 0.313, 0.2126, 0.1782], ["O", 0.2665, 0.2273, 0.917], ["O", 0.7723, 0.2201, 0.923], ["O", 0.8925, 0.8632, 0.9085], ["Ge", 0.8783, 0.6207, 0.4113], ["Ge", 0.0329, 0.1492, 0.683], ["O", 0.3592, 0.1885, 0.7044], ["O", 0.9718, 0.5531, 0.7348], ["O", 0.7366, 0.9898, 0.4847], ["O", 0.0664, 0.413, 0.5009], ["O", 0.5944, 0.1649, 0.5048], ["Ge", 0.7767, 0.4132, 0.5385], ["Mg", 0.8444, 0.5265, 0.1549], ["O", 0.4214, 0.9547, 0.4787], ["Ge", 0.0483, 0.9091, 0.2347], ["Ge", 0.2822, 0.102, 0.8049], ["O", 0.225, 0.5824, 0.5576], ["Mg", 0.3537, 0.1393, 0.0396], ["O", 0.0642, 0.1723, 0.5395], ["Ge", 0.5335, 0.5235, 0.5846], ["Mg", 0.2922, 0.8126, 0.7855], ["O", 0.679, 0.7306, 0.8706], ["O", 0.9038, 0.8689, 0.2529], ["Ge", 0.2711, 0.5365, 0.6936], ["O", 0.0721, 0.8325, 0.1062], ["Mg", 0.3875, 0.6072, 0.3219], ["O", 0.9643, 0.2661, 0.743], ["O", 0.1285, 0.8545, 0.3453], ["O", 0.0725, 0.0518, 0.1903], ["Mg", 0.0668, 0.8127, 0.521], ["O", 0.6692, 0.9793, 0.8776], ["Mg", 0.7467, 0.1709, 0.4057], ["O", 0.7869, 0.7404, 0.4144], ["Ge", 0.6167, 0.1166, 0.6426], ["O", 0.7675, 0.3954, 0.6831], ["Ge", 0.6573, 0.2718, 0.1739], ["Ge", 0.4121, 0.9363, 0.6226], ["O", 0.3353, 0.4341, 0.0364], ["O", 0.422, 0.7875, 0.6574], ["O", 0.8443, 0.55, 0.5413], ["O", 0.7672, 0.1075, 0.6633], ["Mg", 0.3542, 0.7134, 0.5246], ["Ge", 0.2826, 0.3793, 0.9057], ["O", 0.9029, 0.4219, 0.9368], ["O", 0.8719, 0.1169, 0.3145], ["O", 0.2094, 0.6503, 0.7749], ["O", 0.568, 0.8258, 0.0694], ["O", 0.7717, 0.3686, 0.1259], ["Ge", 0.0099, 0.2835, 0.4506], ["Mg", 0.3067, 0.3713, 0.2553], ["O", 0.3379, 0.0231, 0.9182], ["O", 0.1378, 0.4436, 0.9442], ["O", 0.0391, 0.7957, 0.6966], ["Mg", 0.5998, 0.989, 0.1737], ["O", 0.5037, 0.0382, 0.0398], ["O", 0.9255, 0.9057, 0.4912], ["Ge", 0.8551, 0.3041, 0.0123], ["Ge", 0.053, 0.6708, 0.7761], ["Ge", 0.7582, 0.8688, 0.8405], ["O", 0.4345, 0.8019, 0.8799], ["O", 0.4953, 0.0678, 0.2831], ["O", 0.9996, 0.5844, 0.1225], ["O", 0.63, 0.6003, 0.6705], ["O", 0.6777, 0.9197, 0.301], ["O", 0.7731, 0.6711, 0.0819], ["Ge", 0.1018, 0.571, 0.019], ["Mg", 0.6509, 0.1115, 0.9681], ["Ge", 0.137, 0.534, 0.4433], ["Mg", 0.5248, 0.3104, 0.4382], ["O", 0.1286, 0.0942, 0.7867], ["O", 0.7797, 0.8541, 0.6927], ["O", 0.0532, 0.27, 0.311], ["Mg", 0.7971, 0.5666, 0.7061], ["O", 0.5453, 0.3233, 0.0821], ["O", 0.6913, 0.1335, 0.1271], ["O", 0.3738, 0.2696, 0.3791], ["O", 0.6374, 0.4381, 0.4874], ["O", 0.4322, 0.382, 0.8492], ["O", 0.4419, 0.4868, 0.2231], ["O", 0.2267, 0.6558, 0.0427], ["Ge", 0.477, 0.4627, 0.083], ["Ge", 0.8361, 0.9667, 0.6037], ["Ge", 0.9777, 0.1663, 0.2245], ["Mg", 0.5708, 0.9934, 0.4126], ["O", 0.545, 0.989, 0.673], ["O", 0.2326, 0.512, 0.3339], ["O", 0.2965, 0.9738, 0.7103], ["O", 0.3547, 0.7674, 0.3572], ["O", 0.3265, 0.8738, 0.0859], ["O", 0.4597, 0.5887, 0.4732], ["O", 0.9586, 0.0148, 0.6883], ["Ge", 0.2773, 0.8936, 0.3957], ["Ge", 0.3639, 0.1404, 0.3006], ["O", 0.8539, 0.2943, 0.4761], ["O", 0.9622, 0.2287, 0.0903], ["Ge", 0.6408, 0.7014, 0.0188], ["Mg", 0.0194, 0.4076, 0.8179], ["Mg", 0.9246, 0.7505, 0.0414], ["Mg", 0.7917, 0.251, 0.7644], ["Mg", 0.0322, 0.9226, 0.8159], ["Mg", 0.5286, 0.7044, 0.767], ["O", 0.1686, 0.8539, 0.894], ["O", 0.2599, 0.0363, 0.3416]]}, "notes_on_the_results": {"known_limit": "Against 12 measured cases on GaN and SiC, ten of this method's conduction edges were within about 0.8 eV, as often high as low. MgO's was about 3 eV too low, and that of an oxide of Al and Ti 1.5 eV too high. So a change in the barrier for electrons between insulators was no better than predicting none. "}, "run_times": ["r²SCAN and HSE06 on the channel's crystal in our DFT code (4 atoms): 11 s on 16 vCPUs (Intel Xeon).", "melt, quench and vibrations of the glass with PET-MAD, 6 runs (117 atoms): 1,031 to 1,097 s each on 4 vCPUs (Intel Xeon).", "r²SCAN relaxation of the glass in our DFT code, 6 runs (117 atoms): 153 to 381 s each on 16 vCPUs (AMD EPYC, Intel Xeon).", "levels of the glass in our DFT code, once with HSE06 and twice with dielectric-dependent PBE0, 6 runs (117 atoms): 289 to 491 s each on 16 vCPUs (AMD EPYC).", "melt and quench of the insulator on the channel with PET-MAD, 10 runs (302 atoms): 1,210 to 2,811 s each on 16 vCPUs (AMD EPYC).", "r²SCAN relaxation of the stack in our DFT code, 10 runs (392 atoms): 308 to 694 s each on 16 vCPUs (AMD EPYC, Intel Xeon)."]}